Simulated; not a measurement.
{"material": "amorphous Si₅₅La₂₆Zr₁₉ oxynitride with 35% N", "nominal_atomic_percent": {"La": 10.03, "N": 21.49, "O": 39.92, "Si": 21.22, "Zr": 7.33}, "how_its_cells_were_made": "The learned potential PET-MAD-S 1.6 cooled 6 melts of about 99 atoms (starting temperature 3700 to 4300 K) at 82 to 94 K/ps, with its pressure corrected to DFT's, to 45% of their starting temperature, and then to 300 K in a few ps. VASP, in r²SCAN+rVV10 without spin, then relaxed each glass's atoms and volume at 0 K. Springs kept the hot anions from pairing. So fast a quench leaves more disorder than a real glass has, and the composition may really crystallise or unmix.", "cell": "Number 1 of 6. One cell's values scatter about the glass's.", "atoms_in_the_cell": {"La": 10, "N": 22, "O": 40, "Si": 22, "Zr": 7}, "structure": {"method": "A learned potential's quench, last relaxed in r²SCAN+rVV10 by our DFT code.", "cubic_cell_side_angstrom": 11.139, "positions_angstrom": {"La": [[5.31, 4.52, 0.86], [0.53, 1.45, 0.36], [10.96, 5.73, 10.26], [7.08, 6.55, 9.53], [7.75, 10.46, 7.28], [10.93, 1.81, 7.24], [0.4, 9.12, 7.24], [6.65, 3.97, 4.63], [10.98, 6.75, 3.27], [8.33, 2.6, 9.9]], "N": [[3.43, 3.42, 1.81], [7.23, 9.69, 4.6], [1.43, 10.29, 11.1], [5.68, 9.25, 7.2], [10.02, 0.29, 2.34], [5.3, 7.49, 5.02], [2.39, 2.09, 5.51], [6.33, 1.18, 8.14], [10.59, 6.74, 6.35], [6.87, 4.33, 8.41], [3.41, 8.33, 1.52], [1.95, 5.85, 2.32], [9.77, 9.7, 0.15], [8.35, 4.98, 5.99], [2.15, 5.84, 5.75], [9.07, 2.69, 1.26], [5.98, 1.76, 5.4], [7.67, 0.05, 1.78], [0.16, 1.1, 4.63], [4.45, 3.2, 7.42], [11.0, 8.34, 9.55], [5.35, 1.37, 2.18]], "O": [[9.01, 7.09, 10.68], [6.11, 8.29, 2.55], [2.66, 8.36, 7.54], [9.93, 9.85, 4.74], [1.19, 3.36, 3.26], [1.69, 0.21, 7.55], [4.48, 5.13, 9.52], [0.74, 4.05, 6.87], [2.47, 10.37, 5.38], [2.39, 6.53, 10.78], [5.3, 10.11, 0.83], [1.39, 6.06, 8.32], [8.81, 7.39, 4.57], [5.62, 6.95, 0.24], [6.56, 0.88, 10.75], [7.23, 4.42, 2.48], [2.2, 7.93, 4.08], [10.56, 2.02, 9.67], [8.13, 8.95, 9.09], [0.98, 3.87, 0.61], [7.6, 7.4, 6.83], [9.74, 5.36, 1.9], [3.9, 8.65, 9.68], [8.79, 2.7, 7.45], [8.02, 1.82, 3.73], [5.18, 2.78, 9.97], [7.81, 4.63, 0.02], [4.25, 0.12, 9.52], [4.68, 6.17, 2.46], [5.09, 6.71, 7.69], [9.99, 10.77, 7.45], [9.03, 8.84, 2.56], [9.34, 4.99, 8.66], [3.19, 0.95, 0.62], [4.1, 0.56, 6.83], [4.79, 10.07, 3.89], [2.57, 1.09, 3.06], [0.78, 9.93, 3.1], [4.26, 4.5, 4.77], [0.67, 7.83, 1.04]], "Si": [[5.47, 1.2, 9.56], [9.35, 8.56, 10.05], [8.67, 8.97, 4.15], [5.87, 7.67, 6.63], [8.35, 4.28, 7.53], [8.54, 4.32, 1.49], [5.84, 8.79, 4.08], [8.89, 6.57, 6.05], [5.01, 7.55, 1.61], [5.26, 3.94, 8.71], [6.14, 0.29, 1.09], [1.9, 4.15, 1.93], [5.29, 1.75, 6.92], [0.3, 9.11, 11.04], [0.78, 5.71, 6.79], [10.83, 10.92, 3.77], [2.21, 7.1, 1.15], [9.07, 10.17, 1.59], [1.49, 1.95, 4.06], [8.72, 1.45, 2.31], [3.68, 1.76, 1.93], [2.56, 0.59, 6.24]], "Zr": [[2.7, 9.67, 3.5], [2.93, 3.93, 6.18], [3.27, 6.85, 8.9], [6.34, 0.54, 3.93], [3.5, 6.34, 4.25], [3.44, 10.08, 11.12], [3.97, 9.82, 7.91]]}}, "density": {"method": "The volume that VASP's r²SCAN+rVV10 gave after the learned potential's quench.", "known_error": "It was 4% from the measured density (root mean square) in 45 oxide glasses and dense films.", "g_per_cm3": 4.32}, "thermal_conductivity": {"method": "Calculated by the harmonic theory of Allen and Feldman, in r²SCAN+rVV10 without spin, by our plane-wave PAW DFT code. That relaxed the cell's atoms again at its volume, to 0.003 eV/Å, and found its force constants by perturbation theory, at 500 eV and Γ. They were interpolated to 4×4×4 wavevectors, with the long-ranged forces of the Born charges. A mode's diffusivity sums its couplings to the others by the heat flux, and we gave that sum's delta function a Gaussian's standard deviation of 1.3 meV, which is four spacings of the lower half of the modes. The modes have Bose–Einstein statistics, and the structure is frozen at every temperature. Anharmonicity, the long free paths of sound waves, any electrons' heat and a film's interfaces are left out.", "known_error": "It usually reads low, and it failed its check on films. For about 55 bulk oxide glasses at room temperature, it gave a median 0.8 of the measured value, and 0.65 to 1.1 for eight in ten. About a quarter of those were measured as diffusivities, which we multiplied by our own heat capacities. For 19 oxide and nitride films the median was 0.8 too, but that range was 0.5 to 1.6, and it predicted the changes between one laboratory's films no better than assuming none. In–Zn and In–Ga–Zn oxides read 0.45 to 0.75, and no oxide of Hf or Zr could be checked. Other temperatures are nearly unchecked, and the cold values can be much lower still, as Si₃N₄'s was at 100 K.", "at_300_k_w_per_m_k": 0.734, "along_x_y_and_z_at_300_k_w_per_m_k": [0.749, 0.744, 0.708], "by_temperature_w_per_m_k": {"100 K": 0.365, "150 K": 0.506, "200 K": 0.606, "250 K": 0.679, "300 K": 0.734, "400 K": 0.807, "500 K": 0.851, "600 K": 0.88}}, "dielectric_response": {"method": "Perturbation theory in r²SCAN+rVV10 by our DFT code, on a shifted 2×2×2 mesh, with the ions' part from the harmonic modes at Γ. One soft mode can dominate that part in a cell.", "known_error": "These weren't themselves checked against measurements. In 356 oxide cells both constants were a median 2% above those of a method in VASP, whose static constant erred by about 25% against measured oxides. That one was 1.6 to 1.8 times too high for five of nine films with much La or Zr, and only 0.4 to 0.6 of the four highest measured constants, those of Nb₂O₅, SrTa₂O₆, LaLuO₃ and a bismuth borate.", "electronic_dielectric_constant": 3.88, "static_dielectric_constant": 14.2, "mean_born_charges_e": {"La": 4.14, "N": -2.55, "O": -2.24, "Si": 3.27, "Zr": 4.61}}, "run_times": ["r²SCAN+rVV10 relaxation, perturbation theory with a field and Allen–Feldman sums in our DFT code (101 atoms): 622 s on 16 vCPUs (AMD EPYC)."]}